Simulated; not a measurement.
{"formula": "RbTlZnF6", "space_group": "P312", "property": "band gap", "method": {"name": "HSE06, without phonons or spin–orbit coupling, but for the values that name the coupling", "program": "dft"}, "notes": ["HSE06's band edges were sought on its k-mesh, at points where the ground state's bands lie at or near their edges, and where its own levels pointed to a narrower gap. So a place that symmetry doesn't fix is usually taken from those bands, and is only rough.", "The change that spin–orbit coupling makes to the gap is from HSE06 made self-consistent with it.", "Coordinates of k are in the reciprocal axes of the conventional cell."], "structure": {"cell": {"a": 5.644, "c": 5.991}, "sites": [["Rb", "1a", 0, 0, 0], ["Tl", "1d", "1/3", "2/3", 0.5], ["Zn", "1f", "2/3", "1/3", 0.5], ["F", "6l", 0.3883, 0.0182, 0.6917]], "relaxed_in": "r²SCAN", "starting_structure": "a calculated one from the Alexandria database"}, "values": {"band_gap_eV": 5.16, "gap_type": "indirect", "valence_top_at": "near k = (0.34, 0.33, 0.14)", "conduction_bottom_at": "Γ", "least_direct_gap_eV": 5.28, "least_direct_gap_at": "Γ", "band_gap_with_spin_orbit_eV": 5.16, "least_direct_gap_with_spin_orbit_eV": 5.28}, "ground_state": {"method": "r²SCAN", "program": "dft", "energy_above_hull_meV_per_atom": 28, "band_gap_eV": 3.52, "band_gap_with_spin_orbit_eV": 3.52, "magnetic_order": "none"}, "notes_on_the_results": {"on_the_method": {"known_error": "In our tests on ten ionic halides to which it gave 4 to 6 eV, HSE06 was 1.1 to 2.6 eV narrower than the measured band gap."}}, "run_times": {"this_property": ["HSE06 single point with band energies, 2 runs (9 atoms): 7 s (3×3×3 k-mesh, bands at 1 k-point) and 20 s (4×4×4 k-mesh, bands at 2 k-points) on 16 vCPUs.", "HSE06+SOC single point with band energies (9 atoms, 3×3×3 k-mesh, bands at 1 k-point): 57 s on 16 vCPUs (Intel Xeon).", "Together these used 22 vCPU-minutes."]}}